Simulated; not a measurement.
{"formula": "YTiO3", "space_group": "Pnma", "property": "relaxed structure and ground state", "method": {"name": "PBE+D3", "program": "dft", "in_general": "The crystal is relaxed with density functional theory in a plane-wave PAW code, using PBE+D3, with spin. That is PBE, a GGA functional, with the D3(BJ) correction for dispersion forces. DFT starts from a learned potential's guess (PET-MAD or PET-OMat) where that lies near the starting structure, and from the starting structure too where the guess goes far. A few collinear magnetic orders are tried wherever a moment survives, and the relaxation keeps the starting symmetry unless such an order lowers it. All this is at 0 K, for perfectly ordered crystals, without zero-point energy, spin–orbit coupling or a Hubbard U.", "caveats": ["The ground state's runs didn't search the filling of the open d or f shell, so a state of lower energy, perhaps with a gap, may have been missed."]}, "structure": {"cell": {"a": 5.678, "b": 7.612, "c": 5.289}, "sites": [["Y", "4c", 0.0728, 0.25, 0.4773], ["Ti", "4a", 0, 0, 0], ["O", "4c", 0.4546, 0.25, 0.6219], ["O", "8d", 0.197, 0.5576, 0.689]], "relaxed_in": "PBE+D3", "starting_structure": "a measured one from the Crystallography Open Database", "before_relaxation": {"space_group": "Pnma", "cell": {"a": 5.689, "b": 7.609, "c": 5.335}, "sites": [["Y", "4c", 0.0734, 0.25, 0.4789], ["Ti", "4a", 0, 0, 0], ["O", "4c", 0.4575, 0.25, 0.6209], ["O", "8d", 0.1906, 0.5582, 0.6903]]}}, "values": {"volume_Å3_per_atom": 11.43, "density_g_per_cm3": 5.37, "formation_energy_eV_per_atom": -3.284, "band_gap_eV": 0.0, "magnetic_order": "ferromagnetic", "net_spin_moment_μB_per_formula_unit": 1.0, "largest_atomic_spin_moment_μB": 0.62}, "measured": ["Measured at 293 K: a = 5.689 Å, b = 7.609 Å and c = 5.335 Å (Hester et al., Acta Crystallographica B, 1997; COD 2101923). The relaxed volume is 1.0% smaller. In the measured cell, the relaxed fractional coordinates put every atom within 0.04 Å of its measured place."], "notes_on_the_results": {"notes": ["Relaxed YTiO₃: space group Pnma, 20 atoms in the primitive cell, 11.43 Å³ per atom, 5.37 g/cm³", "Neighbours: Y has 8 O at 2.22 to 2.69 Å [1 more O at 3.24 Å]. Ti has 6 O (2 at 2.03 and 4 at 2.04 Å) [TiO₆ octahedron, angles 86 to 94°]. O1 has 2 Ti at 2.03 Å and 2 Y at 2.22 and 2.30 Å. O2 has 2 Ti at 2.04 Å (144° apart) and 3 Y (1 at 2.29, 1 at 2.49 and 1 at 2.69 Å). The shortest Y–Ti distance is 3.09 Å, Y–Y 3.72 Å and Ti–Ti 3.81 Å.", "Formation energy: −3.284 eV per atom, from hcp Y (space group P6_3/mmc), ω-Ti (space group P6/mmm; PBE+D3 puts this form 15 meV per atom lower than hcp Ti) and O₂ molecules.", "Magnetism: ferromagnetic, with a net moment of 1.00 μB per formula unit (μ₀M = 0.204 T). The pairs that O bridges at over 140° are Ti–O–Ti at 3.88 Å (144°). The moments within atomic spheres, whose radii are about 0.4 of each atom's shortest bond and so grow with it, are Ti 0.62 μB.", "This is the lowest state found from 18 collinear starts. On the structure relaxed from parallel spins, rougher runs with fewer k-points give the states these energies in meV per Ti, by the share of Ti–Ti pairs that are opposed: parallel, 0; half at 3.81 Å, none at 3.88 Å and none at 5.29 Å, +5.9; none at 3.81 Å, 1/4 at 3.88 Å and half at 5.29 Å, +14.3; all at 3.81 Å, none at 3.88 Å and none at 5.29 Å, +15.4; none at 3.81 Å, all at 3.88 Å and none at 5.29 Å (0.3 μB on Ti), +65. With each relaxed and with the full k-points, the best other state of short period lies 12.6 meV per Ti higher. An order that turns over less often, as with two layers up and two down, or unevenly, as with one spin in four, lies closer to parallel spins, at +4.8 meV per Ti with the full k-points, but isn't counted as the best other state. The list leaves out further states, from +28 up.", "Band gap (PBE+D3): none, as the valence and conduction bands overlap, by at least 0.35 eV. The density of states at the Fermi level, averaged over about 0.1 eV, is 0.27 per eV per atom. Its spin polarisation is 100%, in favour of the majority spin. It is a half-metal: the minority spin has a gap of 3.93 eV, with the Fermi level 3.80 eV above the gap's lower edge."]}, "run_times": {"this_calculation": ["PBE+D3 single point, 10 runs (20 atoms): from 5 s (90 k-points, light settings) to 24 s (90 k-points, spin-polarised, light settings) on 4 vCPUs (AMD EPYC), summing to 2.5 min.", "PBE+D3 single point, 17 runs (spin-polarised): from 9 s (40 atoms, 48 k-points, light settings) to 87 s (40 atoms, 200 k-points) on 16 vCPUs, summing to 8.8 min.", "PBE+D3 relaxation, 4 runs (spin-polarised): from 44 s (20 atoms, 180 k-points, 7 steps) to 8.6 min (40 atoms, 96 k-points, 9 steps) on 16 vCPUs, summing to 13 min.", "PBE+D3 single point with band energies, 3 runs (20 atoms, 400 k-points, spin-polarised): from 29 s (bands at 180 k-points) to 37 s (bands at 10 k-points) on 16 vCPUs, summing to 1.7 min.", "s-dftd3, D3 dispersion energies at several volumes (20 atoms): 2 s on 4 vCPUs (AMD EPYC).", "Together these used 6.5 vCPU-hours."]}}